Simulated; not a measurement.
{"formula": "PtGeTe", "space_group": "P2_13", "property": "electronic permittivity and Born charges", "method": {"name": "HSE06 perturbation theory, with the ions held, on the structure from r²SCAN", "program": "dft", "known_error": "In our tests of HSE06 on 19 crystals without moments, the electronic permittivity was typically 2% from the measured one, and at worst 35% too low."}, "notes": ["The structure's stability wasn't tested in HSE06.", "The values leave out spin–orbit coupling."], "caution": "Some of these results are doubtful; see the notes after them.", "values": {"electronic_permittivity": null, "refractive_index": null, "principal_refractive_indices": null, "birefringence": null, "reflectance_below_the_gap": null, "electronic_polarisability_Å3_per_formula_unit": null, "electronic_permittivity_tensor": null, "born_charges_e": null}, "structure": {"cell": {"a": 6.296}, "sites": [["Pt", "4a", 0.0145, 0.0145, 0.0145], ["Ge", "4a", 0.6214, 0.6214, 0.6214], ["Te", "4a", 0.3768, 0.3768, 0.3768]], "relaxed_in": "r²SCAN", "starting_structure": "a calculated one from the Materials Project"}, "ground_state": {"method": "r²SCAN", "program": "dft", "energy_above_hull_meV_per_atom": 29, "magnetic_order": "none"}, "notes_on_the_results": {"notes": ["Those differ slightly, which adds to the error of any difference between the runs, and can by itself fail a check.", "The numbers that follow are only as calculated, and are too unsure to count as results. The response to a field didn't converge with the k-points of our usual mesh, and no finer one was run.", "Electronic permittivity ε∞, with the ions held: 21.15. Well below the gap and above the vibrations, the mean gives a refractive index of 4.599.", "Born charges in e, as means over directions: Pt −3.64 (principal values −4.96, −2.98 and −2.98), Ge +3.88, Te −0.24 (principal values −0.62, −0.62 and +0.51).", "Where the gap without exact exchange is narrow or closed, as it is here, HSE06's electronic permittivity can be far off.", "The remaining notes are on the crystal's structure and ground state.", "The crystal lies 29 meV per atom above another structure of this formula, one built by analogy with a form of PtSiTe, in space group Pbca.", "Without spin–orbit coupling, a narrow gap in r²SCAN of a compound of Sb, Te, Hg or Tl can be too wide as well as too narrow."]}, "run_times": {"this_property": ["HSE06 single point (12 atoms, 32 k-points): 11 s on 16 vCPUs (AMD EPYC).", "HSE06 DFPT permittivity and Born charges with their ground state (12 atoms, 32 k-points): 18 min on 16 vCPUs (Intel Xeon).", "r²SCAN DFPT permittivity and Born charges with their ground state (12 atoms, 32 k-points): 3.8 min on 4 vCPUs (Intel Xeon).", "r²SCAN DFPT permittivity and Born charges with their ground state (12 atoms, 250 k-points, further k-points of its own for the field's response): 1.7 min on 4 vCPUs (AMD EPYC 9R45).", "Together these used 5.3 vCPU-hours."]}}